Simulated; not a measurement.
{"formula": "Y3Cu3Zn", "space_group": "C2/m", "property": "Bader charges", "method": {"name": "r²SCAN, with Bader's analysis of the density", "program": "our DFT code", "known_error": "In our tests on over 100 crystals, our DFT code's and VASP's mean charges of an element differed by 0.01 e in the median, and by about 0.3 e at most, in perchlorates, where our DFT code's match a calculation with all the electrons."}, "notes": ["Sites are numbered by element in the order of the structure's list, and are given only where an element's atoms differ by 0.05 e or more.", "A Bader charge is not an oxidation state: in a salt it's usually smaller, and in an alloy it also counts how the atoms share the space.", "Our own script averages the atoms' charges, and gives any maximum of the density on a bond between two like atoms of a non-metal or metalloid to those atoms.", "Electrons between the atoms, as in an electride, count as an atom's unless the density has a maximum there."], "caution": "The crystal's structure or ground state is in some doubt; see the notes after the results.", "values": {"mean_charges_e": {"Y": 1.52, "Cu": -1.29, "Zn": -0.69}, "charges_of_unlike_sites_e": {"Y1": 1.59, "Y2": 1.49, "Y3": 1.5, "Cu1": -0.91, "Cu2": -1.49, "Cu3": -1.49}, "mean_basin_volumes_Å3": {"Y": 17.7, "Cu": 23.7, "Zn": 19.2}}, "structure": {"cell": {"a": 10.103, "b": 4.163, "c": 14.417, "beta": 108.97}, "sites": [["Y", "4i", 0.0385, 0, 0.39], ["Y", "4i", 0.106, 0, 0.9216], ["Y", "4i", 0.2503, 0, 0.2334], ["Cu", "4i", 0.3694, 0, 0.4564], ["Cu", "4i", 0.3993, 0, 0.922], ["Cu", "4i", 0.4571, 0, 0.7657], ["Zn", "4i", 0.2544, 0, 0.603]], "relaxed_in": "r²SCAN", "starting_structure": "a calculated one from the Alexandria database"}, "ground_state": {"method": "r²SCAN", "program": "our DFT code", "energy_above_hull_meV_per_atom": 33, "magnetic_order": "ferromagnetic", "kind_of_order_is_decided_in_this_method": false}, "notes_on_the_results": {"notes": ["The remaining notes are on the crystal's structure and ground state.", "DFT often gives a metal weak moments that the real one lacks, so this one's may not be real."]}, "run_times": {"this_property": ["Our DFT code, r²SCAN single point with Bader charges (14 atoms, 400 k-points, spin-polarised): 2.5 min on 16 vCPUs (AMD EPYC)."]}}